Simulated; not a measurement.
{"formula": "Cs3BiF", "space_group": "P2_1/c", "property": "electric field gradients and quadrupole couplings", "method": {"name": "r²SCAN+rVV10", "program": "dft", "known_error": "In our tests on 74 crystals, 83 quadrupole couplings of various elements lay typically 10% from the measured ones, and within 25% four times in five, though small ones can be far off."}, "notes": ["The gradients are for atoms at rest. Vzz is the tensor's principal value of largest size. A coupling is the size of eQVzz/h, for the isotope's tabulated quadrupole moment Q (Stone, IAEA, INDC(NDS)-0833, 2021, and for Bi arXiv:2503.19488). A site's number counts its element's sites in the structure's order. The gradients are calculated with harder PAW data than usual, which can change the gradients at elements other than Bi by about a tenth.", "Spin–orbit coupling is left out, which can move the gradients at and beside Bi. In our tests it moved some heavy elements' by next to nothing, and Bi's in Bi₂Se₃ by over half.", "The remaining notes are on the crystal's structure and ground state.", "The ground state's two gaps alone don't show whether spin–orbit coupling has inverted the bands.", "Without spin–orbit coupling, the gap in r²SCAN+rVV10 of a compound of Pb, Bi or Po can be far wider than the real one, as it is in PbTe and Bi₂Te₃.", "With spin–orbit coupling a gap in r²SCAN+rVV10 is usually too narrow, unless the bands are inverted, so it needn't be nearer the real one than the gap without."], "caution": "Some of these results are doubtful; see the notes after them.", "values": {"sites": {"Cs1": {"Vzz_1e21_V_per_m2": -10.2, "asymmetry": 0.66, "isotope": "133Cs", "quadrupole_coupling_size_MHz": 0.849, "highest_NQR_line_MHz": 0.174}, "Cs2": {"Vzz_1e21_V_per_m2": 9.0, "asymmetry": 0.34, "isotope": "133Cs", "quadrupole_coupling_size_MHz": 0.747, "highest_NQR_line_MHz": 0.158}, "Cs3": {"Vzz_1e21_V_per_m2": -9.95, "asymmetry": 0.9, "isotope": "133Cs", "quadrupole_coupling_size_MHz": 0.825, "highest_NQR_line_MHz": 0.161}, "Bi": {"Vzz_1e21_V_per_m2": 97.1, "asymmetry": 0.2, "Vzz_axis": "towards a neighbouring Bi", "isotope": "209Bi", "quadrupole_coupling_size_MHz": 991, "highest_NQR_line_MHz": 165}, "F": {"Vzz_1e21_V_per_m2": -0.81, "asymmetry": 0.8}}}, "structure": {"cell": {"a": 10.153, "b": 7.323, "c": 13.08, "beta": 121.33}, "sites": [["Cs", "4e", 0.0928, 0.0679, 0.388], ["Cs", "4e", 0.2268, 0.5589, 0.5551], ["Cs", "4e", 0.3408, 0.1338, 0.7794], ["Bi", "4e", 0.4511, 0.6506, 0.9036], ["F", "4e", 0.051, 0.2363, 0.5696]], "relaxed_in": "r²SCAN+rVV10", "starting_structure": "a calculated one from the Alexandria database"}, "ground_state": {"method": "r²SCAN+rVV10", "program": "dft", "energy_above_hull_meV_per_atom": 61, "magnetic_order": "none"}, "notes_on_the_results": {"notes": ["By Löwdin's projections, Bi's p orbital along the axis of Vzz holds 0.90 electrons, and the two across it 1.37 each on average. These counts move charge from anions to cations, so they compare only between sites with like neighbours, and to about 0.03 electron. In our tests such counts followed large changes of a gradient, but not always those of about 10%.", "Where the asymmetry is near 1, Vzz's sign and axis say little."]}, "run_times": {"this_property": ["r²SCAN+rVV10 single point with electric field gradients (20 atoms, 54 k-points, 800 eV cutoff): 1.9 min on 16 vCPUs (Intel Xeon).", "r²SCAN+rVV10 single point (20 atoms, 54 k-points): 38 s on 16 vCPUs (Intel Xeon).", "Together these used 40 vCPU-minutes."]}}